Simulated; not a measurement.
{"formula": "Ag5In3", "space_group": "C2/c", "property": "orbital make-up of the electronic states", "method": {"name": "r²SCAN, with Löwdin's projections of the states", "program": "our DFT code", "known_error": "In our tests on 61 crystals, our DFT code and VASP agreed within 0.05 eV on a centre and 1 point on a share nine times in ten, but another choice of orbitals often changes a share by 10 to 60% of itself, and typically moves a centre by 0.1 eV, or by 0.3 for an early metal's d and 0.7 for a metal's p."}, "notes": ["Our DFT code projects the states on free atoms' orbitals, made orthogonal by Löwdin's method, and our own script averages over energy, so counts and shares are approximate.", "A shell's centre is the mean energy of the middle 80% of its filled states, over all its element's atoms, and its marks are the means around their 10% and 90% points. Its count includes its share of the bonds, so a formally empty shell has one too.", "Energies are from the Fermi level, and states are counted down to −12 eV, or −17 for In 5s and In 5p. A shell may have gaps between its marks, so its centre is a mean and needn't be a level. Weight in a distant band can pull a mark far out, and the centre too.", "Densities of states are of both spins, and are converged to about 5%, except beside narrow peaks and in dips. Those at the Fermi level are averaged over about 0.1 eV, so beside a steep edge they take in its tail.", "The rest of the states lies in shells that aren't named, such as most elements' outer s, or in no orbital, as between the atoms. Most metals' empty p shells aren't projected on, so their neighbours' counts and shares take in part of that weight.", "These states are calculated without spin–orbit coupling, which would split In 5p."], "values": {"filled_shells": {"Ag 4d": {"electrons_per_atom": 9.8, "centre_eV": -5.15, "lower_mark_eV": -6.2, "upper_mark_eV": -4.1}, "In 5s": {"electrons_per_atom": 1.3, "centre_eV": -5.81, "lower_mark_eV": -8.9, "upper_mark_eV": -1.2}, "In 5p": {"electrons_per_atom": 2.4, "centre_eV": -3.54, "lower_mark_eV": -7.3, "upper_mark_eV": -0.6}}, "states_at_the_fermi_level_per_eV_per_atom": 0.29, "mean_states_per_eV_per_atom_in_ranges_from_the_fermi_level": {"−1.5 to 0 eV": 0.29, "−0.3 to 0 eV": 0.26, "0 to 0.3 eV": 0.26, "0 to 1.5 eV": 0.26}, "shares_at_the_fermi_level_percent": {"In 5p": 54, "In 5s": 14, "Ag 4d": 10, "the rest": 22}, "states_at_the_fermi_level_per_eV_per_atom_of_its_element": {"Ag 4d": 0.049, "In 5s": 0.11, "In 5p": 0.42}}, "structure": {"cell": {"a": 11.271, "b": 10.531, "c": 5.74, "beta": 115.01}, "sites": [["Ag", "4e", 0, 0.0374, 0.25], ["Ag", "8f", 0.124, 0.2883, 0.4988], ["Ag", "8f", 0.2494, 0.046, 0.7444], ["In", "4e", 0, 0.5394, 0.25], ["In", "8f", 0.1293, 0.197, 0.0222]], "relaxed_in": "r²SCAN", "starting_structure": "a calculated one from the Alexandria database"}, "ground_state": {"method": "r²SCAN", "program": "our DFT code", "energy_above_hull_meV_per_atom": 22, "magnetic_order": "none"}, "notes_on_the_results": {"notes": ["Within 1.5 eV of the Fermi level the density of states, per eV and atom and averaged over about 0.1 eV, is highest (0.33) at −1.20 eV. Within 1.5 eV of the Fermi level it is lowest (0.22) at +0.40 eV.", "The remaining notes are on the crystal's structure and ground state.", "The crystal's relaxation began in space group P-1 with 16 atoms in the primitive cell, and ended within 0.03 Å of the higher symmetry of space group C2/c."]}, "run_times": {"this_property": ["Our DFT code, r²SCAN single point with density of states (16 atoms, 175 k-points, 1,053-point k-mesh for the density of states): 4.5 min on 16 vCPUs (Intel Xeon)."]}}